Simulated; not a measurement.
{"formula": "Hg4OF6", "space_group": "P6_3mc", "property": "large polarons", "method": {"name": "r²SCAN, by Fröhlich's model and Feynman's solution of it, from the band masses, the Born charges and the vibrations at Γ", "program": "dft", "known_error": "In our tests on six simple semiconductors and halides, the electrons' coupling lay within 20% of the value that follows from measurements in five (listed by Devreese, arXiv:cond-mat/0004497) and was half of it in CuCl (whose measured phonon we took from memory), and holes, edges of d or f bands and compounds of Pb, Bi or Po weren't tested."}, "notes": ["Spin–orbit coupling is left out. Where an edge is made of the levels of Hg, other than s levels, it can change that carrier's mass severalfold, and the other values change with the mass.", "Masses are in electron masses, at the polar phonons' energy from each band edge, and α is the Fröhlich coupling. The model leaves out short-range forces, which can trap a carrier whatever its α.", "The remaining notes are on the crystal's structure and ground state.", "With spin–orbit coupling a gap in r²SCAN is usually too narrow, so it needn't be nearer the real one than the gap without."], "caution": "Some of these results are doubtful; see the notes after them.", "values": {"electron_frohlich_coupling": 1.65, "electron_polaron_binding_meV": 57, "electron_polaron_mass_m_e": 0.31, "hole_frohlich_coupling": 5.87, "hole_polaron_binding_meV": null, "hole_polaron_mass_m_e": null, "mean_longitudinal_polar_phonon_meV": 34}, "structure": {"cell": {"a": 7.768, "c": 6.041}, "sites": [["Hg", "2b", "1/3", "2/3", 0], ["Hg", "6c", 0.1823, 0.8177, 0.474], ["O", "2b", "1/3", "2/3", 0.349], ["F", "6c", 0.1269, 0.8731, 0.0764], ["F", "6c", 0.4613, 0.5387, 0.7495]], "relaxed_in": "r²SCAN", "starting_structure": "a measured one from the Crystallography Open Database"}, "ground_state": {"method": "r²SCAN", "program": "dft", "energy_above_hull_meV_per_atom": 0, "magnetic_order": "none"}, "notes_on_the_results": {"notes": ["ε∞ is 4.33 and ε₀ is 16.0, and 1/ε∞ − 1/ε₀, as a mean over directions, is 0.168. The longitudinal polar modes that screen most lie between 14 and 59 meV. One mean stands for them only roughly.", "Electrons, at Γ: the conductivity mass is 0.23, and α uses ⟨√m⟩² = 0.23. Summed over the polar modes, α is 1.65, and with a mean phonon of 34 meV the length √(ħ/2mω) is 22.2 Å. The polaron is bound by 57.5 meV, and its mass is 0.31.", "Holes, at Γ: the conductivity mass is 3.8, and α uses ⟨√m⟩² = 2.9, over 2 bands. Summed over the polar modes, α is 5.87, and with a mean phonon of 34 meV the length √(ħ/2mω) is 6.3 Å. The polaron is bound by 223 meV, and its mass is 39. With the band's anisotropy, the coupling is taken to add to the polaron's mass as α = 6.57 would in a round band. The bands' mixing, which is left out, would make the polaron heavier. By direction and band, the masses run from about 0.69 to 7.8 or more, so one mass stands for them only roughly. The polaron's binding and mass count as no value, since so strongly coupled a carrier may well trap itself and hop, which a large polaron's model doesn't describe. Another valley at K, 0.08 eV further from the gap, is left out.", "With so narrow a calculated gap, ε∞ and a light band's mass can be far off, and the polarons' values with them.", "The remaining notes are on the crystal's structure and ground state.", "At its size, the gap in r²SCAN is typically 20 to 40% too narrow, by our tests, and can be under half the real one."]}, "run_times": {"this_property": ["r²SCAN DFPT Γ-point phonons, permittivity and Born charges with their ground state (22 atoms, 150 k-points, further k-points of its own for the field's response): 6.3 min on 16 vCPUs (Intel Xeon).", "r²SCAN single point with band energies (22 atoms, 80 k-points, bands at 42 k-points): 24 s on 16 vCPUs (Intel Xeon).", "r²SCAN single point with band energies, 3 runs (22 atoms, 80 k-points, bands at 3 k-points): 21 to 26 s each on 4 vCPUs (Intel Xeon), summing to 71 s.", "Together these used 1.9 vCPU-hours."]}}